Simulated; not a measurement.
{"material": "ZrSSe (Se–Zr–S from the bottom) on SnS₂, parallel", "series": ["One layer on SnS₂, parallel, on a common lattice: the upper layer changes", "ZrSSe (Se–Zr–S from the bottom) on one layer, parallel, on a common lattice: the lower layer changes"], "method": "Plane-wave PAW DFT in VASP, with static nuclei and a dipole correction, for a free-standing stack. It's relaxed in r²SCAN+rVV10 at 380 eV and 12×12 k-points, and again in each of rev-vdW-DF2, optB86b-vdW and LDA, on that method's own lattice. The layers are strained to one lattice, at which their tensions cancel, so there is no moiré. HSE06-D3(BJ) gives single points on the r²SCAN+rVV10 structures, at 350 eV and 9×9 k-points. Levels are generalised Kohn–Sham ones, on the mesh and the lines of symmetry, or for HSE06 on its mesh and at the main method's edges and valleys. Spin–orbit coupling is left out unless it's named, and starts with spin were tried in r²SCAN+rVV10. Each layer's type of structure is assumed, and it may never have been made in that form. The whole upper layer is shifted along the cell's long diagonal, and at each shift only its mean place in the plane is held. Each stacking keeps its symmetry, which in the hollows is threefold. Barriers and stresses are read from a Fourier series through those energies and slopes. Real bilayers switch by moving their walls, so the barrier gives no coercive field. The FFT grids are set by hand, so that compared runs share them, and VASP warns wherever one is under its accurate size.", "definitions": "In the eclipsed stacking the facing anions lie over each other, and the hollow ones are a third and two thirds of the cell's long diagonal from it. A stacking's letters are its planes' sites from the bottom, with capitals for the anions and a space between layers. Two layers are parallel if the sites run the same way from the first plane of each to its second. The binding energy is against the layers alone on the same lattice, per area of one interface, and a spacing is between the facing planes of atoms. The potential's step is the electrostatic potential in the vacuum above less that below, and so is positive where the dipole points up. An electron's vacuum level is that much higher below than above. The polarisation is the dipole per area, which is ε₀ times the step. The moved electrons are those that cross the middle of a gap as the layers are put together.", "known_errors": ["Against measurements, r²SCAN+rVV10's mean absolute error, as a share of their mean, is 16% for the steps of BN's and four dichalcogenides' parallel stacks of 2 to 6 layers (chiefly Wang et al., arXiv:2108.07659, and Cao et al., arXiv:2407.20303; 14 values, mostly too low; 18% in changes between like cases, with 13 of 16 the right way; mark met); 2.8% for a BN bilayer's steps up to 1.7 GPa (arXiv:2609.30491; 5 values, mostly too high; 13% in changes between like cases, with 10 of 10 the right way; mark met); 6% for the splittings at K between the layers of WSe₂ (2 values; 36% in changes between like cases, with 1 of 1 the right way; mark met); 7% for bilayers' shear modes (10 values, mostly too low; 29% in changes between like cases, with 4 of 4 the right way; mark met); 6% for their breathing modes (7 values, mostly too low; 48% in changes between like cases, with 5 of 5 the right way; mark met); 51% for a shear wall's width in WS₂ (Weston et al., arXiv:1911.12664, who don't define it; 1 value, too high; mark missed); 0.3% for hexagonal layers' lattice constants, against their bulk crystals' (11 values, mostly too high; 2.2% in changes between like cases, with 53 of 53 the right way; mark met); 1.6% for the distances between layers' middles, against their bulk crystals' (13 values, mostly too high; 3.4% in changes between like cases, with 67 of 67 the right way; mark met). The marks are our own, and were set beforehand.", "Barriers and binding energies weren't checked against measurements. In an early sample of these bilayers, the bridge's energy differs from the RPA's by 6% (40 cases, and 30% at worst) in r²SCAN+rVV10, and by 77% (40 cases, mostly above, and 124% at worst) in HSE06-D3(BJ). Neither the RPA nor HSE06-D3(BJ) has its own spacings, on which that energy depends steeply.", "The LDA has no long-range dispersion. Its binding energies in an early sample of bilayers differ from r²SCAN+rVV10's by 34% (144 cases, mostly below, and 50% at worst).", "In an early sample, Quantum ESPRESSO differs from VASP by 7% (47 cases, mostly below, and at worst −9.9 against +1.9 mV) in the step, and 11% (56 cases, mostly below, and 18% at worst) in the bridge's energy. Each such percentage is the sum of the differences' sizes over the sum of the values'. A later case can differ by more than the sample's worst.", "A Janus layer's own step differs between the codes through Quantum ESPRESSO's potentials, which were made for PBE. In one MoSSe layer its step is 11% under VASP's with PseudoDojo's and 5% over with SG15's, while harder potentials move VASP's by under 2%.", "Band edges and gaps weren't checked against measurements. These methods' gaps, HSE06's included, are usually under a free layer's quasiparticle gap."], "layers_from_the_bottom": [{"layer": "SnS₂", "structure": "octahedral (T)", "r²SCAN+rVV10": {"own_lattice_constant_A": 3.655, "strain_percent": 1.02, "size_of_its_own_step_V": 0.0}}, {"layer": "ZrSSe (Se–Zr–S from the bottom)", "structure": "octahedral (T)", "r²SCAN+rVV10": {"own_lattice_constant_A": 3.733, "strain_percent": -1.09, "size_of_its_own_step_V": 0.051}}], "symmetry": "The two hollow stackings aren't related by symmetry, so they can differ in energy, and their dipoles needn't be opposite.", "lattice_constant_A": {"r²SCAN+rVV10": 3.692, "rev-vdW-DF2": 3.694, "optB86b-vdW": 3.688, "LDA": 3.638}, "binding_energy_in_the_lower_hollow_meV_per_A2": {"r²SCAN+rVV10": 16.81, "LDA": 13.57}, "stackings": {"first hollow": {"sites": "AbC AbC", "spacing_A": {"r²SCAN+rVV10": 3.044, "rev-vdW-DF2": 2.909, "optB86b-vdW": 2.923, "LDA": 2.736}, "potential's_step_mV": {"r²SCAN+rVV10": 53.7, "rev-vdW-DF2": 84.9, "optB86b-vdW": 68.6, "LDA": 104.7, "HSE06-D3(BJ)": 45.7}, "upward_force_left_on_the_upper_layer_eV_per_A_per_cell": {"HSE06-D3(BJ)": -0.108}, "electrons_moved_up_1e12_per_cm2": {"r²SCAN+rVV10": [-1.17]}, "shear_mode_of_rigid_layers_per_cm": {"r²SCAN+rVV10": 19.3, "rev-vdW-DF2": 21.2, "optB86b-vdW": 20.9, "LDA": 24.1}, "breathing_mode_of_rigid_layers_per_cm": {"r²SCAN+rVV10": 33.1, "rev-vdW-DF2": 34.9, "optB86b-vdW": 34.4, "LDA": 38.6}, "gap_eV": {"r²SCAN+rVV10": 0.853, "rev-vdW-DF2": 0.487, "optB86b-vdW": 0.484, "LDA": 0.345, "HSE06": 1.254}, "valence_and_conduction_edges_against_the_vacuum_above_eV": {"r²SCAN+rVV10": [-6.141, -5.288], "rev-vdW-DF2": [-5.975, -5.488], "optB86b-vdW": [-5.932, -5.449], "LDA": [-5.883, -5.538], "HSE06": [-6.361, -5.106]}, "their_places": {"r²SCAN+rVV10": ["Γ, with 0% and 100% on the layers from the bottom", "M, with 36% and 64% on the layers from the bottom"], "rev-vdW-DF2 with spin–orbit coupling": ["Γ, with 0% and 100% on the layers from the bottom", "M, with 43% and 57% on the layers from the bottom"], "HSE06": ["Γ, with 0% and 100% on the layers from the bottom", "M, with 31% and 69% on the layers from the bottom"]}}, "second hollow": {"sites": "AbC BcA", "energy_over_the_first_hollow_meV_per_cell": {"r²SCAN+rVV10": 13.27, "optB86b-vdW": 19.69, "LDA": 29.33, "HSE06-D3(BJ)": 24.64}, "spacing_A": {"r²SCAN+rVV10": 3.148, "rev-vdW-DF2": 3.048, "optB86b-vdW": 3.057, "LDA": 2.908}, "potential's_step_mV": {"r²SCAN+rVV10": 102.3, "rev-vdW-DF2": 126.3, "optB86b-vdW": 111.7, "LDA": 161.0, "HSE06-D3(BJ)": 88.5}, "upward_force_left_on_the_upper_layer_eV_per_A_per_cell": {"HSE06-D3(BJ)": -0.099}, "electrons_moved_up_1e12_per_cm2": {"r²SCAN+rVV10": [-1.95]}, "shear_mode_of_rigid_layers_per_cm": {"r²SCAN+rVV10": 15.0, "rev-vdW-DF2": 15.1, "optB86b-vdW": 15.1, "LDA": 15.6}, "breathing_mode_of_rigid_layers_per_cm": {"r²SCAN+rVV10": 33.2, "rev-vdW-DF2": 34.2, "optB86b-vdW": 33.9, "LDA": 36.4}, "gap_eV": {"r²SCAN+rVV10": 0.85, "rev-vdW-DF2": 0.472, "optB86b-vdW": 0.473, "LDA": 0.333, "HSE06": 1.253}, "valence_and_conduction_edges_against_the_vacuum_above_eV": {"r²SCAN+rVV10": [-6.114, -5.264], "rev-vdW-DF2": [-5.939, -5.467], "optB86b-vdW": [-5.899, -5.426], "LDA": [-5.83, -5.497], "HSE06": [-6.336, -5.083]}, "their_places": {"r²SCAN+rVV10": ["Γ, with 0% and 100% on the layers from the bottom", "M, with 35% and 65% on the layers from the bottom"], "rev-vdW-DF2 with spin–orbit coupling": ["Γ, with 0% and 100% on the layers from the bottom", "M, with 50% and 50% on the layers from the bottom"], "HSE06": ["Γ, with 0% and 100% on the layers from the bottom", "M, with 28% and 72% on the layers from the bottom"]}}, "bridge": {"sites": "midway between the hollows", "energy_over_the_first_hollow_meV_per_cell": {"r²SCAN+rVV10": 22.03, "LDA": 34.15, "HSE06-D3(BJ)": 36.74}, "spacing_A": {"r²SCAN+rVV10": 3.209, "LDA": 2.943}, "potential's_step_mV": {"r²SCAN+rVV10": 44.8, "LDA": 73.3, "HSE06-D3(BJ)": 38.0}, "upward_force_left_on_the_upper_layer_eV_per_A_per_cell": {"HSE06-D3(BJ)": -0.1}}, "eclipsed": {"sites": "AbC CaB", "energy_over_the_first_hollow_meV_per_cell": {"r²SCAN+rVV10": 80.64, "optB86b-vdW": 90.09, "LDA": 93.99, "HSE06-D3(BJ)": 130.32}, "spacing_A": {"r²SCAN+rVV10": 3.739, "rev-vdW-DF2": 3.632, "optB86b-vdW": 3.632, "LDA": 3.546}, "potential's_step_mV": {"r²SCAN+rVV10": -49.6, "rev-vdW-DF2": -77.1, "optB86b-vdW": -86.1, "LDA": -92.6, "HSE06-D3(BJ)": -42.2}, "upward_force_left_on_the_upper_layer_eV_per_A_per_cell": {"HSE06-D3(BJ)": -0.084}}}, "sliding_between_the_hollows": {"change_in_the_step_from_the_first_to_the_second_mV": {"r²SCAN+rVV10": 48.6, "rev-vdW-DF2": 41.4, "optB86b-vdW": 43.1, "LDA": 56.3, "HSE06-D3(BJ)": 42.8}, "half_the_change_in_polarisation_pC_per_m": {"r²SCAN+rVV10": 0.215, "rev-vdW-DF2": 0.183, "optB86b-vdW": 0.191, "LDA": 0.249, "HSE06-D3(BJ)": 0.189}, "methods_agree_on_that_change's_sign": "yes", "methods_agree_on_the_lower_hollow": "yes", "barrier_from_the_lower_hollow_meV_per_cell": {"r²SCAN+rVV10": 22.58, "LDA": 36.46}, "barrier_from_the_lower_hollow_meV_per_A2": {"r²SCAN+rVV10": 1.912, "LDA": 3.182}, "barrier_from_the_higher_hollow_meV_per_cell": {"r²SCAN+rVV10": 9.31, "LDA": 7.13}, "largest_shear_stress_out_of_the_lower_hollow_MPa": {"r²SCAN+rVV10": 410.0, "optB86b-vdW": 489.0, "LDA": 644.0}}, "r²SCAN+rVV10_along_the_long_diagonal": {"shift_from_the_eclipsed_stacking_A": [0.0, 1.066, 2.132, 2.665, 3.198, 3.731, 4.264, 5.33], "energy_meV_per_cell": [80.64, 52.39, 0.0, 11.28, 22.03, 19.54, 13.27, 54.14], "spacing_A": [3.739, 3.453, 3.044, 3.125, 3.209, 3.192, 3.148, 3.471], "potential's_step_mV": [-49.6, -19.8, 53.7, 41.5, 44.8, 76.5, 102.3, -6.9]}, "r²SCAN+rVV10_structure_in_the_first_hollow": {"cell_A": [[3.1978, -1.8462, 0.0], [3.1978, 1.8462, 0.0], [0.0, 0.0, 24.0]], "fractional_positions": {"S": "0.0000 0.0000 0.3125; 0.6667 0.6667 0.4338; 0.6667 0.6667 0.6875", "Sn": "0.3333 0.3333 0.3731", "Se": "0.0000 0.0000 0.5606", "Zr": "0.3333 0.3333 0.6288"}}, "run_times": ["r²SCAN+rVV10 relaxation in VASP, 15 runs (3 to 6 atoms): 44 to 599 s each on 8 vCPUs (AMD EPYC, Intel Xeon).", "r²SCAN+rVV10 relaxation in VASP, 6 runs (6 atoms): 406 to 539 s each on 16 vCPUs (AMD EPYC, Intel Xeon).", "r²SCAN+rVV10 single point and bands in VASP, 2 runs (6 atoms): 186 to 203 s each on 16 vCPUs (AMD EPYC).", "r²SCAN+rVV10 single points in VASP, 2 runs (6 atoms): 537 to 547 s each on 8 vCPUs (AMD EPYC).", "rev-vdW-DF2 relaxation in VASP, 18 runs (3 to 6 atoms): 21 to 458 s each on 8 vCPUs (AMD EPYC, Intel Xeon).", "rev-vdW-DF2 single point and bands in VASP, 2 runs (6 atoms): 98 to 232 s each on 8 vCPUs (AMD EPYC, Intel Xeon).", "rev-vdW-DF2 single point and bands with spin–orbit coupling in VASP, 2 runs (6 atoms): 262 to 279 s each on 16 vCPUs (AMD EPYC).", "rev-vdW-DF2 single points in VASP, 2 runs (6 atoms): 180 to 257 s each on 8 vCPUs (AMD EPYC, Intel Xeon).", "optB86b-vdW relaxation in VASP, 18 runs (3 to 6 atoms): 22 to 647 s each on 8 vCPUs (AMD EPYC, Intel Xeon).", "optB86b-vdW single point and bands in VASP, 2 runs (6 atoms): 111 to 123 s each on 8 vCPUs (AMD EPYC).", "optB86b-vdW single points in VASP, 2 runs (6 atoms): 248 to 311 s each on 8 vCPUs (AMD EPYC).", "LDA relaxation in VASP, 18 runs (3 to 6 atoms): 16 to 696 s each on 8 vCPUs (AMD EPYC, Intel Xeon).", "LDA single point and bands in VASP, 2 runs (6 atoms): 152 to 206 s each on 8 vCPUs (AMD EPYC).", "LDA single points in VASP, 2 runs (6 atoms): 179 to 204 s each on 8 vCPUs (AMD EPYC).", "HSE06-D3(BJ) single point in VASP, 4 runs (6 atoms): 816 to 2,201 s each on 32 vCPUs (AMD EPYC).", "r²SCAN+rVV10 single points with spin in VASP, 2 runs (6 atoms): 242 to 378 s each on 8 vCPUs (AMD EPYC).", "r²SCAN+rVV10 single points of the layers, together and alone, in VASP, 2 runs (6 atoms): 165 to 357 s each on 8 vCPUs (AMD EPYC)."]}